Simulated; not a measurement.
{"formula": "Rb4LiI5", "space_group": "R-3m", "property": "electric field gradients and quadrupole couplings", "method": {"name": "r²SCAN+rVV10", "program": "dft", "known_error": "In our tests on 74 crystals, 83 quadrupole couplings of various elements lay typically 10% from the measured ones, and within 25% four times in five, though small ones can be far off."}, "notes": ["The gradients are for atoms at rest. Vzz is the tensor's principal value of largest size. A coupling is the size of eQVzz/h, for the isotope's tabulated quadrupole moment Q (Stone, IAEA, INDC(NDS)-0833, 2021). A site's number counts its element's sites in the structure's order.", "Spin–orbit coupling is left out, which can move the gradients at and beside I. In our tests it moved some heavy elements' by next to nothing, and Bi's in Bi₂Se₃ by over half.", "The remaining notes are on the crystal's structure and ground state.", "The gap of a halide in r²SCAN+rVV10 is typically 25 to 35% too narrow, by our tests.", "With spin–orbit coupling a gap in r²SCAN+rVV10 is usually too narrow, so it needn't be nearer the real one than the gap without."], "values": {"sites": {"Rb1": {"Vzz_1e21_V_per_m2": -1.51, "asymmetry": 0.0, "isotope": "87Rb", "quadrupole_coupling_size_MHz": 4.87, "highest_NQR_line_MHz": 2.44}, "Rb2": {"Vzz_1e21_V_per_m2": -1.3, "asymmetry": 0.0, "isotope": "87Rb", "quadrupole_coupling_size_MHz": 4.19, "highest_NQR_line_MHz": 2.1}, "Li": {"Vzz_1e21_V_per_m2": 0.042, "asymmetry": 0.0, "isotope": "7Li", "quadrupole_coupling_size_MHz": 0.04, "highest_NQR_line_MHz": 0.02}, "I1": {"Vzz_1e21_V_per_m2": 3.55, "asymmetry": 0.0, "Vzz_axis": "along c", "isotope": "127I", "quadrupole_coupling_size_MHz": 59.1, "highest_NQR_line_MHz": 17.7}, "I2": {"Vzz_1e21_V_per_m2": 3.57, "asymmetry": 0.0, "Vzz_axis": "along c", "isotope": "127I", "quadrupole_coupling_size_MHz": 59.4, "highest_NQR_line_MHz": 17.8}, "I3": {"Vzz_1e21_V_per_m2": -5.81, "asymmetry": 0.0, "Vzz_axis": "along c", "isotope": "127I", "quadrupole_coupling_size_MHz": 96.6, "highest_NQR_line_MHz": 29.0}}}, "structure": {"cell": {"a": 4.908, "c": 63.019}, "sites": [["Rb", "6c", 0, 0, 0.2022], ["Rb", "6c", 0, 0, 0.3935], ["Li", "3a", 0, 0, 0], ["I", "3b", 0, 0, 0.5], ["I", "6c", 0, 0, 0.0956], ["I", "6c", 0, 0, 0.3089]], "relaxed_in": "r²SCAN+rVV10", "starting_structure": "a calculated one from the Alexandria database"}, "ground_state": {"method": "r²SCAN+rVV10", "program": "dft", "energy_above_hull_meV_per_atom": 42, "magnetic_order": "none"}, "notes_on_the_results": {"notes": ["By Löwdin's projections, I1's p orbital along the axis of Vzz holds 1.91 electrons, and the two across it 1.92 each on average; I2's p orbital along the axis of Vzz holds 1.91 electrons, and the two across it 1.92 each on average; I3's p orbital along the axis of Vzz holds 1.92 electrons, and the two across it 1.90 each on average. These counts move charge from anions to cations, so they compare only between sites with like neighbours, and to about 0.03 electron. In our tests an imbalance of under 0.2 electron followed the gradient poorly."]}, "run_times": {"this_property": ["r²SCAN+rVV10 single point with electric field gradients (10 atoms, 121 k-points): 57 s on 4 vCPUs (Intel Xeon).", "r²SCAN+rVV10 single point (10 atoms, 121 k-points): 67 s on 4 vCPUs (Intel Xeon).", "Together these used 8.3 vCPU-minutes."]}}